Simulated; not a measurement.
{"formula": "BaMg2F7", "space_group": "Cmmm", "property": "electric field gradients and quadrupole couplings", "method": {"name": "r²SCAN", "program": "dft", "known_error": "In our tests on 74 crystals, none a known magnet or with a U, 83 quadrupole couplings lay typically 10% from the measured ones, but small ones can be far off, and in four salts with nearly degenerate d orbitals Fe's Mössbauer splittings were mostly 1.6 to 3 times too large."}, "notes": ["The gradients are for atoms at rest. Vzz is the tensor's principal value of largest size. A coupling is the size of eQVzz/h, for the isotope's tabulated quadrupole moment Q (Stone, IAEA, INDC(NDS)-0833, 2021). A site's number counts its element's sites in the structure's order.", "The gradients are those of the magnetic state, whose order, uneven filling of the orbitals or slight distortion can give a site a gradient or an asymmetry that the structure's symmetry forbids. Where it makes a site's atoms differ, the largest is given. An NQR line leaves out the hyperfine field of that order, which would split it.", "The remaining notes are on the crystal's structure and ground state.", "Where the moments lie on non-metals, the gap in r²SCAN can be far narrower than a hybrid functional's.", "r²SCAN can choose the wrong magnetic order, or give one to a crystal that really has none."], "caution": "Some of these results are doubtful; see the notes after them.", "structure": {"cell": {"a": 6.335, "b": 10.525, "c": 3.897}, "sites": [["Ba", "2a", 0, 0, 0], ["Mg", "4j", 0, 0.2946, 0.5], ["F", "2c", 0.5, 0, 0.5], ["F", "4i", 0, 0.2791, 0], ["F", "8q", 0.2023, 0.1337, 0.5]], "relaxed_in": "r²SCAN", "starting_structure": "a calculated one from the Alexandria database"}, "values": {"sites": {"Ba": {"Vzz_1e21_V_per_m2": 12.3, "asymmetry": 0.43, "isotope": "137Ba", "quadrupole_coupling_size_MHz": 70.1, "highest_NQR_line_MHz": 36.1}, "Mg": {"Vzz_1e21_V_per_m2": 1.5, "asymmetry": 0.93, "Vzz_axis": "along b (towards a neighbouring F)", "isotope": "25Mg", "quadrupole_coupling_size_MHz": 7.22, "highest_NQR_line_MHz": 1.93}, "F1": {"Vzz_1e21_V_per_m2": 30.6, "asymmetry": 0.14}, "F2": {"Vzz_1e21_V_per_m2": 4.75, "asymmetry": 0.66}, "F3": {"Vzz_1e21_V_per_m2": 5.15, "asymmetry": 0.51}}}, "ground_state": {"method": "r²SCAN", "program": "dft", "energy_above_hull_meV_per_atom": 97, "magnetic_order": "antiferromagnetic"}, "notes_on_the_results": {"notes": ["Where the asymmetry is near 1, Vzz's sign and axis say little."]}, "run_times": {"this_property": ["r²SCAN single point with electric field gradients (20 atoms, 150 k-points, spin-polarised): 15 s on 16 vCPUs (AMD EPYC)."]}}